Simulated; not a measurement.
{"formula": "Ba6Sr2Pd", "space_group": "Fm-3m", "property": "Bader charges", "method": {"name": "r²SCAN, with Bader's analysis of the density", "program": "our DFT code", "known_error": "In our tests on over 100 crystals, our DFT code's and VASP's mean charges of an element differed by 0.01 e in the median, and by about 0.3 e at most, in perchlorates, where our DFT code's match a calculation with all the electrons."}, "notes": ["A Bader charge is not an oxidation state: in a salt it's usually smaller, and in an alloy it also counts how the atoms share the space.", "Our own script averages the atoms' charges, and gives any maximum of the density on a bond between two like atoms of a non-metal or metalloid to those atoms.", "Electrons between the atoms, as in an electride, count as an atom's unless the density has a maximum there."], "caution": "The crystal's structure or ground state is in some doubt; see the notes after the results.", "values": {"mean_charges_e": {"Ba": 0.58, "Sr": -0.81, "Pd": -1.87}, "mean_basin_volumes_Å3": {"Ba": 51.9, "Sr": 86.3, "Pd": 45.5}}, "structure": {"cell": {"a": 12.843}, "sites": [["Ba", "24e", 0.2452, 0, 0], ["Sr", "8c", 0.25, 0.25, 0.25], ["Pd", "4a", 0, 0, 0]], "relaxed_in": "r²SCAN", "starting_structure": "a calculated one from the Alexandria database"}, "ground_state": {"method": "r²SCAN", "program": "our DFT code", "energy_above_hull_meV_per_atom": 16, "magnetic_order": "ferromagnetic", "kind_of_order_is_decided_in_this_method": false}, "notes_on_the_results": {"notes": ["The remaining notes are on the crystal's structure and ground state.", "The magnetic order is undecided, since no order with opposed spins was tried. DFT often gives a metal weak moments that the real one lacks, so this one's may not be real."]}, "run_times": {"this_property": ["Our DFT code, r²SCAN single point with Bader charges (9 atoms, 6×6×6 k-mesh, spin-polarised): 2.2 min on 4 vCPUs (AMD EPYC)."]}}